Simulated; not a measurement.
{"formula": "HfNiGa2", "space_group": "Cmcm", "property": "Bader charges", "method": {"name": "r²SCAN, with Bader's analysis of the density", "program": "our DFT code", "known_error": "In our tests on over 100 crystals, our DFT code's and VASP's mean charges of an element differed by 0.01 e in the median, and by about 0.3 e at most, in perchlorates, where our DFT code's match a calculation with all the electrons."}, "notes": ["A Bader charge is not an oxidation state: in a salt it's usually smaller, and in an alloy it also counts how the atoms share the space.", "Our own script averages the atoms' charges, and gives any maximum of the density on a bond between two like atoms of a non-metal or metalloid to those atoms.", "Electrons between the atoms, as in an electride, count as an atom's unless the density has a maximum there.", "The values leave out spin–orbit coupling."], "values": {"mean_charges_e": {"Hf": 1.54, "Ni": -0.86, "Ga": -0.34}, "mean_basin_volumes_Å3": {"Hf": 14.4, "Ni": 14.4, "Ga": 15.5}}, "structure": {"cell": {"a": 4.03, "b": 9.481, "c": 6.275}, "sites": [["Hf", "4c", 0, 0.0755, 0.25], ["Ni", "4c", 0, 0.7925, 0.25], ["Ga", "8f", 0, 0.3672, 0.0499]], "relaxed_in": "r²SCAN", "starting_structure": "a calculated one from the Alexandria database"}, "ground_state": {"method": "r²SCAN", "program": "our DFT code", "energy_above_hull_meV_per_atom": 0, "magnetic_order": "none"}, "run_times": {"this_property": ["Our DFT code, r²SCAN single point with Bader charges (8 atoms, 800 k-points): 53 s on 4 vCPUs (AMD EPYC)."]}}